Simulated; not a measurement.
{"material": "Ca on AlP(001)", "family": "semiconductors under one contact", "design": {"semiconductor": "AlP", "face": "(001)", "contact": "Ca"}, "name": "Ca on AlP(001)", "semiconductor": "AlP", "semiconductor_face": "(001)", "contact": "Ca", "contact_structure": "fcc", "contact_space_group": "Fm-3m", "spin": "none, so any magnetic order is left out", "terminating_element": null, "segregated_element": null, "method": "Periodic cells of alternating semiconductor and contact, each with two interfaces and its own orientation of the contact, which takes the strain. The learned potential PET-MAD chose each cell's endings and arrangement. Our DFT code then relaxed all but the semiconductor's middle in r²SCAN (PAW, 480 eV). A barrier joins r²SCAN's Fermi level to the bulk's HSE06 band edges through the electrostatic potential in that middle, with spin–orbit coupling in the valence edge. It and the interface energy are means of the cell's two interfaces. The interface energy is against the bulk semiconductor and the strained contact, whose strain energy is the learned potential's, at the chemical potentials given, which are in the middle of any range that is left free, and against the pure element for any added atoms. That with no reservoir has each cell at the potentials that favour it least, of those that the two crystals allow. A relaxation has settled once its forces are under 0.12 eV/Å and the next step promises under 0.03 eV, or once they are under 0.35 eV/Å and two steps have gained under 0.03 eV.", "check_against_measurements": {"summary": "The calculated electron barriers were compared with 84 published values, for cleanly laid metals and a few silicides on 16 semiconductors, and their difference between two semiconductors under one contact was 0.42 eV off (root mean square), or 0.38 eV without two partly finished cases. Diamond, SiC, GaN and ZnO were then set aside, as their barriers had been 0.6 to 1.2 eV off in separate checks of changing the contact, and on the other eleven it was 0.30 eV off, against 0.58 eV for predicting none, with barriers that were 0.16 eV too low on average, and nearly 0.4 eV on ZnS, ZnTe and CdTe. The difference between two contacts on one III–V crystal was worse than predicting none, and so was that between two nitrides or other such compounds on Si or Ge. On Ge, counting a later comparison, six of the seven contacts that were calculated under 0.35 eV measure 0.49 to 0.60. The ordered alloys, InAs, GaSb, AlSb, AlP, BP, BAs, BeTe, CdSe, the polar faces of CdS, compound contacts on any of these but Si and Ge, hole barriers, interface energies and the effect of changing the face are unchecked.", "properties": {"electron barrier": {"bar": "missed, with an error in a change of 0.42 eV, against a bar of 0.40 and 1.50 for predicting no change, once two partly finished cases are counted", "least_change_taken_as_resolved": "0.45 eV"}}, "failed": {"a barrier's change between two contacts on one III–V crystal": "an error in a change of 0.22 eV, against a bar of 0.40 and 0.17 for predicting no change", "a barrier's change between two nitrides or other such compounds on Si or Ge": "an error in a change of 0.36 eV, against a bar of 0.40 and 0.26 for predicting no change"}}, "notes": ["every interface is clean and at 0 K; the search lets the outer 3 to 4 Å of each crystal mix, which for a reactive metal can take up most or all of the contact, as that may be only 11 Å thick", "the search is short and can miss the lowest arrangement, and the barriers have no image lowering or band bending", "the k-mesh is shifted to leave out the zone's centre, so states at a band's very edge aren't sampled; a negative barrier means that the Fermi level lies in the band, and its size is rough", "VASP supplied the band edges' small steps from the k-mesh to the true extrema, and the spin–orbit shift"], "caution": "Some of these results are doubtful; see the notes after them.", "electron_barrier_eV": 0.03, "hole_barrier_eV": 2.22, "hse06_band_gap_eV": 2.26, "interface_energy_J_per_m2": -1.77, "interface_energy_with_no_reservoir_J_per_m2": -1.05, "values_are": "means over the cells", "cells_without_a_result": 0, "barrier_standard_error_eV": 0.1, "barrier_standard_error_is": "from the 0.14 eV by which such a contact's cells usually scatter", "chemical_potentials_against_the_elements_eV": {"Al": -0.75, "P": -0.75, "Ca": 0.0}, "cells": [{"contact_face": "(100)", "contact_strains_percent": [-1.7, -1.7], "area_angstrom2": 59.9, "formula": "Al36Ca19P44", "electron_barrier_eV": -0.03, "hole_barrier_eV": 2.29, "interface_energy_J_per_m2": -1.95, "rough_electron_barriers_at_the_semiconductors_upper_and_lower_faces_from_the_field_in_its_middle_eV": [-0.16, 0.09], "k_mesh": [4, 4, 1], "largest_force_eV_per_angstrom": 0.093, "relaxation_settled": true, "thickest_mixed_layer_angstrom": 3.6, "contact_atoms": 19, "contact_atoms_over_3.6_angstrom_from_the_semiconductors": 1, "structure_from_the_learned_potential": {"lattice_angstrom": [[7.738, 0.0, 0.0], [0.0, 7.738, 0.0], [0.481, -3.454, 39.124]], "species": ["Ca", "Ca", "Ca", "P", "P", "Ca", "Ca", "Ca", "Ca", "P", "P", "P", "P", "Al", "Al", "Al", "Al", "P", "P", "P", "P", "Al", "Al", "Al", "Al", "P", "P", "P", "P", "Al", "Al", "Al", "Al", "P", "P", "P", "P", "Al", "Al", "Al", "Al", "P", "P", "P", "P", "Al", "Al", "Al", "Al", "P", "P", "P", "P", "Al", "Al", "Al", "Al", "P", "P", "P", "P", "Al", "Al", "Al", "Al", "P", "P", "P", "P", "Al", "Al", "Al", "Al", "P", "P", "P", "P", "Al", "Al", "Al", "Al", "P", "P", "P", "P", "Ca", "Ca", "Ca", "Ca", "P", "Ca", "P", "Ca", "Ca", "Ca", "Ca", "Ca", "Ca", "Ca"], "cartesian_positions_angstrom": [[2.104, 3.446, -17.137], [3.964, 0.128, -17.508], [-0.012, 8.011, -17.332], [1.938, 6.086, -16.819], [5.803, 0.024, -15.239], [3.768, 5.817, -14.362], [0.1, 5.796, -14.373], [3.905, 1.902, -14.022], [7.709, 1.919, -13.988], [5.804, 3.926, -13.178], [1.942, 3.882, -13.158], [1.93, 7.71, -13.112], [5.804, 7.677, -12.974], [3.881, 3.925, -11.66], [7.729, 3.931, -11.656], [3.744, 7.689, -11.573], [0.122, 7.686, -11.572], [3.874, 1.952, -10.32], [7.738, 1.954, -10.321], [3.868, 5.786, -10.225], [0.002, 5.788, -10.22], [1.937, 1.949, -8.915], [5.806, 1.933, -8.916], [5.802, 5.804, -8.85], [1.937, 5.792, -8.842], [1.935, 0.017, -7.54], [5.804, 3.853, -7.532], [5.805, 0.014, -7.531], [1.935, 3.853, -7.516], [3.873, 3.865, -6.144], [3.868, 0.005, -6.149], [-0.003, 3.865, -6.144], [0.003, 0.005, -6.149], [3.869, 5.804, -4.788], [3.869, 1.935, -4.788], [0.0, 5.804, -4.788], [0.0, 1.935, -4.788], [5.804, 1.935, -3.42], [5.804, 5.804, -3.42], [1.935, 1.935, -3.42], [1.935, 5.804, -3.42], [5.804, 3.869, -2.052], [5.804, 0.0, -2.052], [1.935, 3.869, -2.052], [1.935, 0.0, -2.052], [0.0, 0.0, -0.684], [0.0, 3.869, -0.684], [3.869, 0.0, -0.684], [3.869, 3.869, -0.684], [0.0, 1.935, 0.684], [0.0, 5.804, 0.684], [3.869, 1.935, 0.684], [3.869, 5.804, 0.684], [1.935, 5.804, 2.052], [1.935, 1.935, 2.052], [5.804, 5.804, 2.052], [5.804, 1.935, 2.052], [1.935, 0.0, 3.42], [1.935, 3.869, 3.42], [5.804, 0.0, 3.42], [5.804, 3.869, 3.42], [3.869, 3.869, 4.788], [3.869, 0.0, 4.788], [7.738, 3.869, 4.788], [7.738, 0.0, 4.788], [3.876, 5.805, 6.182], [3.878, 1.933, 6.179], [7.735, 5.806, 6.164], [7.726, 1.933, 6.179], [1.924, 5.813, 7.503], [1.934, 1.925, 7.5], [5.818, 5.803, 7.528], [5.802, 1.931, 7.548], [1.916, 3.864, 8.876], [1.914, 7.743, 8.908], [5.819, 7.726, 8.943], [5.819, 3.876, 8.94], [3.849, 7.614, 10.221], [3.833, 3.979, 10.198], [0.016, 7.73, 10.306], [0.036, 3.867, 10.279], [3.805, 1.945, 11.601], [0.039, 5.802, 11.809], [7.707, 1.921, 11.831], [3.803, 5.784, 11.782], [5.796, 3.938, 12.601], [5.744, 7.658, 12.767], [1.956, 0.012, 12.88], [1.903, 3.773, 12.865], [4.115, 2.074, 13.866], [7.011, 1.988, 15.393], [1.373, 3.616, 16.744], [3.9, 4.746, 15.733], [7.725, 5.867, 15.576], [3.002, 1.11, 16.253], [6.459, 3.714, 18.367], [5.746, 7.482, 18.94], [2.177, 2.438, 19.372], [1.98, 6.024, 18.588]]}, "structure_relaxed_in_r2scan": {"lattice_angstrom": [[7.738, 0.0, 0.0], [0.0, 7.738, 0.0], [0.033, -3.244, 39.017]], "species": ["Ca", "Ca", "Ca", "P", "P", "Ca", "Ca", "Ca", "Ca", "P", "P", "P", "P", "Al", "Al", "Al", "Al", "P", "P", "P", "P", "Al", "Al", "Al", "Al", "P", "P", "P", "P", "Al", "Al", "Al", "Al", "P", "P", "P", "P", "Al", "Al", "Al", "Al", "P", "P", "P", "P", "Al", "Al", "Al", "Al", "P", "P", "P", "P", "Al", "Al", "Al", "Al", "P", "P", "P", "P", "Al", "Al", "Al", "Al", "P", "P", "P", "P", "Al", "Al", "Al", "Al", "P", "P", "P", "P", "Al", "Al", "Al", "Al", "P", "P", "P", "P", "Ca", "Ca", "Ca", "Ca", "P", "Ca", "P", "Ca", "Ca", "Ca", "Ca", "Ca", "Ca", "Ca"], "cartesian_positions_angstrom": [[1.946, 3.477, -17.408], [3.888, 0.204, -17.528], [-0.021, 7.932, -17.494], [1.949, 6.107, -16.802], [5.807, 0.029, -15.27], [3.751, 5.802, -14.453], [0.132, 5.799, -14.451], [3.871, 1.931, -14.182], [7.74, 1.929, -14.17], [5.808, 3.913, -13.19], [1.938, 3.881, -13.123], [1.937, 7.726, -13.122], [5.806, 7.681, -13.002], [3.888, 3.911, -11.686], [7.727, 3.912, -11.685], [3.772, 7.71, -11.623], [0.103, 7.707, -11.622], [3.878, 1.952, -10.315], [7.734, 1.951, -10.317], [3.872, 5.796, -10.255], [0.001, 5.795, -10.253], [1.937, 1.948, -8.941], [5.806, 1.934, -8.934], [5.805, 5.81, -8.891], [1.938, 5.794, -8.889], [1.936, 0.014, -7.548], [5.805, 3.862, -7.539], [5.805, 0.013, -7.534], [1.936, 3.859, -7.529], [3.873, 3.866, -6.163], [3.867, 0.003, -6.166], [-0.002, 3.867, -6.163], [0.004, 0.003, -6.166], [3.869, 5.804, -4.788], [3.869, 1.935, -4.788], [0.0, 5.804, -4.788], [0.0, 1.935, -4.788], [5.804, 1.935, -3.42], [5.804, 5.804, -3.42], [1.935, 1.935, -3.42], [1.935, 5.804, -3.42], [5.804, 3.869, -2.052], [5.804, 0.0, -2.052], [1.935, 3.869, -2.052], [1.935, 0.0, -2.052], [0.0, 0.0, -0.684], [0.0, 3.869, -0.684], [3.869, 0.0, -0.684], [3.869, 3.869, -0.684], [0.0, 1.935, 0.684], [0.0, 5.804, 0.684], [3.869, 1.935, 0.684], [3.869, 5.804, 0.684], [1.935, 5.804, 2.052], [1.935, 1.935, 2.052], [5.804, 5.804, 2.052], [5.804, 1.935, 2.052], [1.935, 0.0, 3.42], [1.935, 3.869, 3.42], [5.804, 0.0, 3.42], [5.804, 3.869, 3.42], [3.869, 3.869, 4.788], [3.869, 0.0, 4.788], [7.738, 3.869, 4.788], [7.738, 0.0, 4.788], [3.866, 5.797, 6.164], [3.865, 1.924, 6.177], [7.711, 5.797, 6.161], [7.713, 1.924, 6.173], [1.915, 5.773, 7.506], [1.914, 1.887, 7.532], [5.788, 5.76, 7.561], [5.789, 1.9, 7.579], [1.9, 3.839, 8.864], [1.899, 7.678, 8.906], [5.781, 7.681, 8.954], [5.781, 3.835, 8.959], [3.813, 7.648, 10.284], [3.781, 3.822, 10.262], [-0.009, 7.654, 10.307], [0.026, 3.816, 10.285], [3.785, 1.869, 11.714], [-0.012, 5.709, 11.846], [7.744, 1.87, 11.742], [3.801, 5.713, 11.808], [5.75, 3.732, 12.642], [5.747, 7.754, 12.814], [1.904, -0.069, 12.846], [1.907, 3.696, 12.986], [5.721, 3.565, 15.378], [7.674, 1.621, 15.94], [1.811, 3.827, 16.195], [3.893, 5.641, 15.508], [7.57, 5.647, 15.325], [3.764, 1.674, 16.006], [5.941, 3.983, 18.182], [5.765, 7.755, 19.284], [1.956, 2.728, 19.078], [1.779, 6.331, 18.265]]}}, {"contact_face": "(100)", "contact_strains_percent": [-1.7, -1.7], "area_angstrom2": 74.9, "formula": "Al40Ca25P48", "electron_barrier_eV": 0.1, "hole_barrier_eV": 2.16, "interface_energy_J_per_m2": -1.59, "k_mesh": [4, 4, 1], "largest_force_eV_per_angstrom": 0.08, "relaxation_settled": true, "thickest_mixed_layer_angstrom": 3.0, "contact_atoms": 25, "contact_atoms_over_3.6_angstrom_from_the_semiconductors": 4, "structure_from_the_learned_potential": {"lattice_angstrom": [[3.869, 7.738, 0.0], [-7.738, 3.869, 0.0], [3.876, 3.796, 36.517]], "species": ["Ca", "Ca", "Ca", "Ca", "Ca", "P", "P", "Ca", "Ca", "Ca", "Ca", "Ca", "P", "P", "P", "P", "P", "Al", "Al", "Al", "Al", "Al", "P", "P", "P", "P", "P", "Al", "Al", "Al", "Al", "Al", "P", "P", "P", "P", "P", "Al", "Al", "Al", "Al", "Al", "P", "P", "P", "P", "P", "Al", "Al", "Al", "Al", "Al", "P", "P", "P", "P", "P", "Al", "Al", "Al", "Al", "Al", "P", "P", "P", "P", "P", "Al", "Al", "Al", "Al", "Al", "P", "P", "P", "P", "P", "Al", "Al", "Al", "Al", "Al", "P", "P", "P", "P", "P", "Al", "Al", "Al", "Al", "Al", "P", "P", "P", "P", "P", "Ca", "Ca", "Ca", "Ca", "Ca", "P", "Ca", "Ca", "Ca", "Ca", "Ca", "Ca", "Ca", "Ca", "Ca", "Ca"], "cartesian_positions_angstrom": [[-2.85, 8.22, -15.028], [2.812, 7.25, -15.033], [-5.813, 5.832, -14.908], [-3.41, 2.463, -14.517], [-0.473, 5.267, -14.565], [-6.076, 3.144, -14.315], [2.186, 4.625, -14.311], [-5.846, 3.809, -11.484], [-5.766, 7.807, -11.487], [1.909, 7.732, -11.372], [-1.909, 7.737, -11.366], [-1.931, 3.876, -11.225], [0.013, 1.93, -10.418], [-3.883, 5.813, -10.412], [0.001, 5.81, -10.373], [-3.868, 1.932, -10.39], [-3.868, 9.674, -10.361], [-5.804, 5.806, -8.919], [1.95, 5.781, -8.867], [-1.945, 9.7, -8.872], [-1.916, 1.908, -8.863], [-1.954, 5.833, -8.856], [-1.935, 3.868, -7.543], [-1.935, 7.761, -7.52], [1.937, 7.721, -7.521], [-5.809, 7.719, -7.528], [-5.797, 3.89, -7.531], [0.001, 7.739, -6.14], [-3.87, 3.87, -6.147], [-3.878, 7.739, -6.144], [0.011, 0.001, -6.144], [0.001, 3.868, -6.147], [0.0, 9.673, -4.788], [-3.869, 5.804, -4.788], [-3.869, 9.673, -4.788], [0.0, 1.935, -4.788], [0.0, 5.804, -4.788], [1.935, 5.804, -3.42], [-1.935, 1.935, -3.42], [-1.935, 5.804, -3.42], [-1.935, 9.673, -3.42], [-5.804, 5.804, -3.42], [1.935, 7.738, -2.052], [-1.935, 3.869, -2.052], [-1.935, 7.738, -2.052], [-5.804, 3.869, -2.052], [1.935, 3.869, -2.052], [-3.869, 7.738, -0.684], [0.0, 0.0, -0.684], [0.0, 3.869, -0.684], [0.0, 7.738, -0.684], [-3.869, 3.869, -0.684], [-3.869, 9.673, 0.684], [0.0, 1.935, 0.684], [0.0, 5.804, 0.684], [-3.869, 1.935, 0.684], [-3.869, 5.804, 0.684], [-1.935, 5.804, 2.052], [-1.935, 9.673, 2.052], [-5.804, 5.804, 2.052], [1.935, 5.804, 2.052], [-1.935, 1.935, 2.052], [-1.935, 7.738, 3.42], [-5.804, 3.869, 3.42], [1.935, 3.869, 3.42], [1.935, 7.738, 3.42], [-1.935, 3.869, 3.42], [0.0, 3.869, 4.788], [0.0, 7.738, 4.788], [-3.869, 3.869, 4.788], [-3.869, 7.738, 4.788], [0.0, 0.0, 4.788], [0.003, 5.805, 6.174], [-3.863, 1.932, 6.168], [-3.868, 5.803, 6.164], [-3.879, 9.675, 6.167], [-0.003, 1.937, 6.171], [-5.802, 5.813, 7.514], [-1.937, 9.672, 7.502], [1.934, 5.815, 7.54], [-1.935, 5.785, 7.522], [-1.933, 1.925, 7.539], [-5.798, 3.87, 8.874], [1.941, 3.871, 8.913], [-1.95, 7.734, 8.878], [1.944, 7.74, 8.951], [-1.951, 3.857, 8.926], [0.003, 3.856, 10.245], [-0.043, 7.755, 10.238], [-3.855, 7.738, 10.261], [-7.679, 3.85, 10.269], [-3.906, 3.867, 10.269], [-0.024, 5.8, 11.749], [-3.842, 9.67, 11.78], [0.022, 1.92, 11.792], [-3.879, 5.806, 11.758], [-0.039, 9.677, 11.775], [1.906, 7.729, 12.616], [-1.961, 7.672, 12.831], [-1.917, 3.838, 12.731], [1.922, 3.908, 12.754], [-5.761, 3.925, 12.94], [-5.472, 4.512, 15.818], [0.392, 6.33, 15.994], [-2.772, 4.299, 16.488], [-1.877, 9.536, 16.37], [-4.874, 7.184, 16.449], [3.441, 9.074, 15.941], [0.987, 9.128, 18.93], [-5.585, 4.502, 18.953], [-0.02, 3.828, 18.934], [-2.093, 6.996, 19.172], [2.92, 6.125, 18.924]]}, "structure_relaxed_in_r2scan": {"lattice_angstrom": [[3.869, 7.738, 0.0], [-7.738, 3.869, 0.0], [3.913, 3.775, 36.605]], "species": ["Ca", "Ca", "Ca", "Ca", "Ca", "P", "P", "Ca", "Ca", "Ca", "Ca", "Ca", "P", "P", "P", "P", "P", "Al", "Al", "Al", "Al", "Al", "P", "P", "P", "P", "P", "Al", "Al", "Al", "Al", "Al", "P", "P", "P", "P", "P", "Al", "Al", "Al", "Al", "Al", "P", "P", "P", "P", "P", "Al", "Al", "Al", "Al", "Al", "P", "P", "P", "P", "P", "Al", "Al", "Al", "Al", "Al", "P", "P", "P", "P", "P", "Al", "Al", "Al", "Al", "Al", "P", "P", "P", "P", "P", "Al", "Al", "Al", "Al", "Al", "P", "P", "P", "P", "P", "Al", "Al", "Al", "Al", "Al", "P", "P", "P", "P", "P", "Ca", "Ca", "Ca", "Ca", "Ca", "P", "Ca", "Ca", "Ca", "Ca", "Ca", "Ca", "Ca", "Ca", "Ca", "Ca"], "cartesian_positions_angstrom": [[-2.831, 8.196, -15.005], [2.772, 7.28, -15.01], [-5.839, 5.852, -14.966], [-3.402, 2.504, -14.624], [-0.46, 5.215, -14.688], [-6.089, 3.158, -14.335], [2.21, 4.624, -14.272], [-5.846, 3.809, -11.526], [-5.769, 7.8, -11.506], [1.888, 7.749, -11.462], [-1.888, 7.717, -11.453], [-1.924, 3.87, -11.356], [0.018, 1.926, -10.372], [-3.885, 5.806, -10.374], [0.003, 5.809, -10.34], [-3.872, 1.931, -10.352], [-3.866, 9.674, -10.342], [-5.802, 5.8, -8.904], [1.948, 5.794, -8.876], [-1.944, 9.686, -8.88], [-1.912, 1.918, -8.884], [-1.958, 5.818, -8.879], [-1.935, 3.867, -7.533], [-1.938, 7.746, -7.517], [1.938, 7.733, -7.516], [-5.806, 7.728, -7.52], [-5.8, 3.877, -7.516], [-0.001, 7.738, -6.158], [-3.868, 3.868, -6.162], [-3.875, 7.738, -6.159], [0.007, 0.001, -6.158], [-0.0, 3.869, -6.164], [0.0, 9.673, -4.788], [-3.869, 5.804, -4.788], [-3.869, 9.673, -4.788], [0.0, 1.935, -4.788], [0.0, 5.804, -4.788], [1.935, 5.804, -3.42], [-1.935, 1.935, -3.42], [-1.935, 5.804, -3.42], [-1.935, 9.673, -3.42], [-5.804, 5.804, -3.42], [1.935, 7.738, -2.052], [-1.935, 3.869, -2.052], [-1.935, 7.738, -2.052], [-5.804, 3.869, -2.052], [1.935, 3.869, -2.052], [-3.869, 7.738, -0.684], [0.0, 0.0, -0.684], [0.0, 3.869, -0.684], [0.0, 7.738, -0.684], [-3.869, 3.869, -0.684], [-3.869, 9.673, 0.684], [0.0, 1.935, 0.684], [0.0, 5.804, 0.684], [-3.869, 1.935, 0.684], [-3.869, 5.804, 0.684], [-1.935, 5.804, 2.052], [-1.935, 9.673, 2.052], [-5.804, 5.804, 2.052], [1.935, 5.804, 2.052], [-1.935, 1.935, 2.052], [-1.935, 7.738, 3.42], [-5.804, 3.869, 3.42], [1.935, 3.869, 3.42], [1.935, 7.738, 3.42], [-1.935, 3.869, 3.42], [0.0, 3.869, 4.788], [0.0, 7.738, 4.788], [-3.869, 3.869, 4.788], [-3.869, 7.738, 4.788], [0.0, 0.0, 4.788], [0.003, 5.804, 6.158], [-3.864, 1.934, 6.154], [-3.866, 5.804, 6.152], [-3.877, 9.674, 6.154], [-0.003, 1.936, 6.155], [-5.803, 5.812, 7.522], [-1.937, 9.678, 7.516], [1.933, 5.815, 7.543], [-1.933, 5.797, 7.529], [-1.934, 1.933, 7.54], [-5.803, 3.876, 8.87], [1.939, 3.872, 8.896], [-1.947, 7.742, 8.872], [1.939, 7.747, 8.915], [-1.94, 3.868, 8.901], [0.003, 3.864, 10.253], [-0.03, 7.764, 10.242], [-3.862, 7.755, 10.263], [-7.706, 3.861, 10.265], [-3.892, 3.875, 10.258], [-0.015, 5.81, 11.712], [-3.851, 9.688, 11.739], [0.014, 1.929, 11.752], [-3.875, 5.81, 11.721], [-0.031, 9.692, 11.725], [1.888, 7.755, 12.74], [-1.965, 7.68, 12.869], [-1.907, 3.845, 12.815], [1.926, 3.929, 12.833], [-5.768, 3.933, 12.941], [-5.443, 4.486, 15.77], [0.369, 6.332, 16.061], [-2.746, 4.25, 16.482], [-1.83, 9.489, 16.301], [-4.837, 7.175, 16.401], [3.468, 9.007, 16.065], [0.962, 9.102, 18.966], [-5.553, 4.472, 18.946], [0.017, 3.813, 18.964], [-2.113, 6.97, 19.205], [2.98, 6.099, 18.92]]}}], "notes_on_the_results": {"notes": ["in cells 1 and 2 the two interfaces together are rich in the semiconductor's anions, as the search could choose among a face's endings and add atoms; a real contact with fewer to draw on could have another barrier", "at electron barriers under 0.04 eV the Fermi level is inside r²SCAN's own conduction band, whose electrons may hold the barrier up", "in all of its cells the two crystals have mixed, so the interface isn't abrupt: the barrier there is that of the mixed layer found, and not of the contact's own crystal and face, and the interface energy includes the heat of that reaction, as far as this thin cell and short search let it go", "the search could add or remove atoms at the chemical potentials given, as if from a reservoir, and the interface energy includes what that gained; had the two crystals been their only source, with pure elements left over, the same cells would give −1.05 J/m², or less if those elements reacted in turn", "in cell 1 the thin contact has sheared, changed its structure or lost its order, as most atoms in its middle have left its crystal's sites, and the interface energy includes what that gained"]}, "run_times": ["structure search with the learned potential PET-MAD, 3 runs (90 to 113 atoms): 413 to 531 s each on 16 vCPUs (AMD EPYC).", "r²SCAN relaxation in our DFT code, 2 runs (99 to 113 atoms): 85 to 222 s each on 16 vCPUs (AMD EPYC, Intel Xeon).", "r²SCAN single point in our DFT code (99 atoms): 203 s on 16 vCPUs (AMD EPYC).", "r²SCAN single point in our DFT code (113 atoms): 113 s on 16 vCPUs (AMD EPYC)."]}